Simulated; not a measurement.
{"formula": "VFe3Ni12", "space_group": "P4/mmm", "property": "electric field gradients and quadrupole couplings", "method": {"name": "r²SCAN", "program": "our DFT code", "known_error": "In our tests on 74 crystals, none a known magnet or with a U, 83 quadrupole couplings lay typically 10% from the measured ones, but small ones can be far off, and in four salts with nearly degenerate d orbitals Fe's Mössbauer splittings were mostly 1.6 to 3 times too large."}, "notes": ["The gradients are for atoms at rest. Vzz is the tensor's principal value of largest size. A coupling is the size of eQVzz/h, for the isotope's tabulated quadrupole moment Q (Stone, IAEA, INDC(NDS)-0833, 2021). A site's number counts its element's sites in the structure's order.", "The gradients are those of the magnetic state, whose order, uneven filling of the orbitals or slight distortion can give a site a gradient or an asymmetry that the structure's symmetry forbids. Where it makes a site's atoms differ, the largest is given. An NQR line leaves out the hyperfine field of that order, which would split it.", "The remaining notes are on the crystal's structure and ground state.", "r²SCAN puts the magnetic metals Cr, Fe and Co too low in energy beside many of their compounds, so one that has been made can seem unstable, most of all where that element is among its competing phases.", "r²SCAN can give a metal moments that are too large, or that the real one lacks, and can choose the wrong order."], "caution": "Some of these results are doubtful; see the notes after them.", "structure": {"cell": {"a": 3.514, "c": 14.075}, "sites": [["V", "1a", 0, 0, 0], ["Fe", "1b", 0, 0, 0.5], ["Fe", "2g", 0, 0, 0.2516], ["Ni", "1c", 0.5, 0.5, 0], ["Ni", "1d", 0.5, 0.5, 0.5], ["Ni", "2h", 0.5, 0.5, 0.2496], ["Ni", "4i", 0, 0.5, 0.1242], ["Ni", "4i", 0, 0.5, 0.3751]], "relaxed_in": "r²SCAN", "starting_structure": "a calculated one from the Alexandria database"}, "values": {"sites": {"V": {"Vzz_1e21_V_per_m2": 0.59, "asymmetry": 0.0, "Vzz_axis": "along c", "isotope": "51V", "quadrupole_coupling_size_MHz": 0.74, "highest_NQR_line_MHz": 0.159}, "Fe1": {"Vzz_1e21_V_per_m2": -0.04}, "Fe2": {"Vzz_1e21_V_per_m2": -0.17, "asymmetry": 0.0}, "Ni1": {"Vzz_1e21_V_per_m2": -3.39, "asymmetry": 0.0, "isotope": "61Ni", "quadrupole_coupling_size_MHz": 13.3, "highest_NQR_line_MHz": 6.63}, "Ni2": {"Vzz_1e21_V_per_m2": 1.02, "asymmetry": 0.0, "isotope": "61Ni", "quadrupole_coupling_size_MHz": 3.99, "highest_NQR_line_MHz": 2.0}, "Ni3": {"Vzz_1e21_V_per_m2": 0.21, "asymmetry": 0.0, "isotope": "61Ni", "quadrupole_coupling_size_MHz": 0.825, "highest_NQR_line_MHz": 0.413}, "Ni4": {"Vzz_1e21_V_per_m2": -1.32, "asymmetry": 0.56, "isotope": "61Ni", "quadrupole_coupling_size_MHz": 5.16, "highest_NQR_line_MHz": 2.71}, "Ni5": {"Vzz_1e21_V_per_m2": 0.62, "asymmetry": 0.16, "isotope": "61Ni", "quadrupole_coupling_size_MHz": 2.44, "highest_NQR_line_MHz": 1.22}}}, "ground_state": {"method": "r²SCAN", "program": "our DFT code", "energy_above_hull_meV_per_atom": 15, "magnetic_order": "antiferromagnetic", "kind_of_order_is_decided_in_this_method": false}, "notes_on_the_results": {"notes": ["By Löwdin's projections, V's d orbitals hold 3.98 electrons, and dxy + dx²−y² − (dxz + dyz)/2 − dz² is +0.03, with z along the axis of Vzz. These counts move charge from anions to cations, so they compare only between sites with like neighbours, and to about 0.03 electron. A positive imbalance makes Vzz more positive, but uneven p orbitals, which aren't counted, often outweigh it.", "The gradient at Ni1, Ni2, Ni3, Ni4 and Ni5 is less sure than the known error says. In our repeats of gradients over 0.3 × 10²¹ V/m² that passed our other checks, our DFT code's and VASP's sizes differed by over a quarter at 17 of 48 sites of Ni and 12 of 44 of Ir, against 4% of all others.", "At Fe1, Fe2, Ni1, Ni2, Ni3, Ni4 and Ni5, a coarser mesh of k-points may change the gradient by up to a quarter, or by 0.04 × 10²¹ V/m² where it is small.", "At Fe1 the asymmetry comes out as 0.00. Only Vzz is given as a value, and it shows only that the gradient is near zero, since in a metal so small a one may be mostly the k-mesh's noise.", "The remaining notes are on the crystal's structure and ground state.", "The magnetic order is undecided, since the lowest states are too close to rank with confidence."]}, "run_times": {"this_property": ["Our DFT code, r²SCAN single point with electric field gradients, 2 runs (32 atoms, spin-polarised): 44 s (144 k-points) and 2.5 min (288 k-points) on 16 vCPUs.", "Our DFT code, r²SCAN single point (32 atoms, 784 k-points, spin-polarised): 12 min on 16 vCPUs (Intel Xeon).", "Together these used 4.0 vCPU-hours."]}}